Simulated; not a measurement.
{"formula": "Sb3O4Cl", "space_group": "P2/c", "property": "surface energy and band edges", "of": {"face": "(2 1 0)", "termination": "SbOCl, with Sb at 0.44 Å beneath it as cut"}, "method": {"name": "r²SCAN on a slab, with HSE06 for the band edges that are marked so", "program": "dft", "known_error": "In our tests on ten faces, ionisation energies were on average 0.4 eV off in HSE06 and 0.8 in r²SCAN, and up to 1.1 and 1.7 too low (MgO), and seven faces' affinities 0.3 and 0.4 eV off on average, and up to 0.9 and 1.2; the surface energy is untested."}, "notes": ["The band edges are the crystal's own, and leave out the face's states in the gap.", "The slab is bare and stoichiometric. A learned potential (PET-OMat) chose its cut and starting positions, from which r²SCAN relaxed it, with its middle held. A reconstruction may have been missed.", "The values leave out spin–orbit coupling.", "The remaining notes are on the crystal's structure and ground state.", "The gap in r²SCAN is typically 20 to 30% too narrow, by our tests."], "values": {"surface_energy_J_per_m2": 0.26, "ionisation_energy_eV": 6.24, "electron_affinity_eV": 3.02, "ionisation_energy_hse06_eV": 6.69, "electron_affinity_hse06_eV": 2.77, "gap_at_face_eV": 3.0, "filled_surface_states_above_valence_top_eV": 0.23, "tensile_surface_stress_averaged_over_directions_N_per_m": -0.2, "outer_atoms_move_out_from_slab_middle_A": {"Sb": 0.15, "Cl": 0.06, "O": -0.09}}, "structure": {"cell": {"a": 9.817, "b": 5.32, "c": 5.643, "beta": 95.22}, "sites": [["Sb", "2e", 0, 0.1796, 0.25], ["Sb", "4g", 0.2931, 0.2939, 0.6995], ["O", "4g", 0.1162, 0.0847, 0.6032], ["O", "4g", 0.2099, 0.4736, 0.9544], ["Cl", "2f", 0.5, 0.2979, 0.25]], "relaxed_in": "r²SCAN", "starting_structure": "a calculated one from the Materials Project", "slab": {"atoms": 80, "thickness_A": 18.0, "surface_cell": {"a": 5.64, "b": 14.48, "gamma": 93.5}}}, "ground_state": {"method": "r²SCAN", "program": "dft", "energy_above_hull_meV_per_atom": 4, "magnetic_order": "none"}, "notes_on_the_results": {"notes": ["The cut breaks 2.5 Sb–Cl (2.97 Å) and 2.5 Sb–O (2.09 Å) bonds per nm², besides 4.9 Sb–Cl (3.39 to 3.55 Å) and 2.5 Sb–O (2.92 Å) contacts, for the two new faces together."]}, "run_times": {"this_property": ["The learned potential PET-OMat, first guess at the structure, which DFT may not use (16 atoms): 12 s on 4 vCPUs (AMD EPYC).", "The learned potential PET-OMat, screening and relaxations of candidate slabs, 3 runs (at most 128 atoms): from 2.1 min (1 face) to 7.7 min (14 faces) on 16 vCPUs (AMD EPYC), summing to 12 min.", "r²SCAN relaxation in a fixed cell, 6 runs (cell with vacuum): from 26 s (32 atoms, 12 k-points, 9 steps) to 62 s (80 atoms, 6 k-points, 8 steps) on 16 vCPUs (AMD EPYC), summing to 3.9 min.", "r²SCAN single point, 9 runs (cell with vacuum): from 9 s (32 atoms, 9 k-points) to 49 s (80 atoms, 8 k-points) on 16 vCPUs (AMD EPYC), summing to 3.7 min.", "r²SCAN single point, 3 runs (16 atoms): from 15 s (48 k-points) to 18 s (56 k-points) on 4 vCPUs (AMD EPYC), summing to 50 s.", "r²SCAN single point with band energies, 3 runs (cell with vacuum): from 60 s (48 atoms, 16 k-points, bands at 38 k-points) to 97 s (80 atoms, 8 k-points, bands at 22 k-points) on 16 vCPUs (AMD EPYC), summing to 4.0 min.", "r²SCAN single point with band energies, 2 runs (16 atoms, bands at 1 k-point): 9 s (18 k-points) and 10 s (24 k-points) on 4 vCPUs (AMD EPYC).", "HSE06 single point with band energies (16 atoms, 18 k-points, bands at 6 k-points): 31 s on 16 vCPUs (AMD EPYC).", "HSE06 single point, 3 runs (cell with vacuum): from 52 s (32 atoms, 9 k-points) to 1.7 min (48 atoms, 6 k-points) on 16 vCPUs (AMD EPYC), summing to 3.7 min.", "Together these used 7.5 vCPU-hours.", "These runs were for 3 cuts of its faces together."]}}